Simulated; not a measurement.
{"formula": "Y3Mg3Co", "space_group": "Fd-3m", "property": "relaxed structure and formation energy", "method": {"name": "r²SCAN", "program": "dft", "known_error": "On alloys and other crystals with few anions or none in our tests, it missed measured formation enthalpies by 0.05 eV per atom and volumes by 1.5% on average. Its competing phases and elements may have used any of our builds. Put on one zero, their energies agreed within 0.13 meV per atom in nine of ten, but about one magnetic run in fifty ended in another state."}, "notes": ["A learned potential took the relaxation's first steps, and DFT finished it. No distortion of lower symmetry was looked for, except any that an order of spins or orbitals brings, so the crystal may be unstable against one.", "The hull is built from a list of measured and predicted phases of these elements, in the same method. Most of those were relaxed by a learned potential and then loosely by DFT, which in a few left the potential's cell as it was.", "In our tests the cohesive energies of 22 transition metals missed by 0.4 eV per atom on average, and a compound carries its elements' errors in proportion.", "The states at the Fermi level are averaged over about 0.1 eV.", "A label such as Mg1 counts that element's sites, in the structure's order.", "The formation energy is relative to hcp Y (ferromagnetic in r²SCAN, unlike the real metal; the moments lower that metal by about 40 meV per Y atom), hcp Mg and ferromagnetic fcc Co (lower in r²SCAN than its usual form).", "Our list of phases has no other structure of this formula, so none was compared.", "r²SCAN puts the magnetic metals Cr, Fe and Co too low in energy beside many of their compounds, so one that has been made can seem unstable, most of all where that element is among its competing phases. In our tests, the formation energies of CoSb, Co₂P, Zr₂Co, HfCo₂, FeGe, FeSi and Cr₃Si lay about 0.1 to 0.2 eV per atom above measured ones, but those of Pt's alloys with Cr or Fe (CrPt₃, FePt, FePt₃ and Fe₃Pt) lay about as far below.", "This is the lowest state found from six collinear starts."], "structure": {"origin_choice": 2, "cell": {"a": 14.173}, "sites": [["Y", "48f", 0.4312, 0.125, 0.125], ["Mg", "16c", 0, 0, 0], ["Mg", "32e", 0.2046, 0.2046, 0.2046], ["Co", "16d", 0.5, 0.5, 0.5]], "relaxed_in": "r²SCAN", "before_relaxation": {"source": "a calculated one from the Alexandria database", "space_group": "Fd-3m", "origin_choice": 2, "cell": {"a": 14.192}, "sites": [["Y", "48f", 0.4303, 0.125, 0.125], ["Mg", "16c", 0, 0, 0], ["Mg", "32e", 0.205, 0.205, 0.205], ["Co", "16d", 0.5, 0.5, 0.5]]}}, "values": {"formation_energy_eV_per_atom": -0.074, "energy_above_hull_meV_per_atom": 43, "cohesive_energy_eV_per_atom": 3.25, "band_gap_eV": 0.0, "states_at_fermi_level_per_eV_per_atom": 0.81, "unenhanced_sommerfeld_coefficient_mJ_per_K2_per_mol_of_atoms": 1.91, "density_g_per_cm3": 3.72, "volume_Å3_per_atom": 25.42, "magnetic_order": "none", "dimensions_of_bonding": 3, "is_polar": false, "nearest_neighbours_Å": {"Y–Co": 2.69, "Mg–Mg": 3.04}, "neighbours": {"Y": "2 Co at 2.69 Å (137° apart) and 6 Mg (2 at 3.43 and 4 at 3.59 Å)", "Mg1": "6 Mg at 3.04 Å and 6 Y at 3.59 Å [icosahedron]", "Mg2": "6 Mg (3 at 3.04 and 3 at 3.19 Å) and 6 Y (3 at 3.43 and 3 at 3.59 Å) [icosahedron]", "Co": "6 Y at 2.69 Å [octahedron]"}, "shortest_distances_of_other_pairs_Å": {"Y–Y": 3.72}, "lowest_mixture_of_other_formulas": [{"formula": "YMg", "space_group": "Pm-3m", "share_of_atoms": 0.643, "formation_energy_eV_per_atom": -0.112, "structure_is_from": "the Materials Project"}, {"formula": "Y3Co8", "space_group": "Im-3m", "share_of_atoms": 0.196, "formation_energy_eV_per_atom": -0.14, "structure_is_by_analogy": true}, {"formula": "YMg2", "space_group": "P6_3/mmc", "share_of_atoms": 0.161, "formation_energy_eV_per_atom": -0.108, "structure_is_from": "the Materials Project"}], "energy_above_that_mixture_meV_per_atom": 43}, "run_times": {"relaxation_and_ground_state": ["The learned potential PET-OMat, first guess at the structure, which DFT may not use (28 atoms): 8 s on 4 vCPUs (AMD EPYC).", "r²SCAN single point, 2 runs (28 atoms): 49 s (4×4×4 k-mesh, light settings) and 61 s (16 k-points, spin-polarised) on 4 vCPUs (Intel Xeon).", "r²SCAN single point, 9 runs: from 11 s (28 atoms, 5×5×5 k-mesh) to 4.8 min (28 atoms, 5×5×5 k-mesh, spin-polarised) on 16 vCPUs, summing to 12 min.", "r²SCAN relaxation, 2 runs (28 atoms, 4 steps): 13 s (3×3×3 k-mesh) and 23 s (4×4×4 k-mesh) on 16 vCPUs (Intel Xeon).", "r²SCAN single point with band energies (28 atoms, 4×4×4 k-mesh, bands at 32 k-points): 32 s on 16 vCPUs (Intel Xeon).", "Together these used 3.7 vCPU-hours."]}}